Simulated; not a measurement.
{"formula": "Sr3Pt2O6", "space_group": "C2/c", "property": "Seebeck coefficient against doping and temperature", "of": {"carriers": "electrons"}, "method": {"name": "Boltzmann equation at a constant relaxation time, on r²SCAN's bands with spin–orbit coupling", "program": "The DFT code and BoltzTraP2 26.3.1", "known_error": "In our only tests with gaps over 1 eV in r²SCAN, on three oxides and TiCoSb, whose gaps reach 2.2 eV, it fell short of all 14 measured coefficients, typically by a third."}, "notes": ["BoltzTraP2 interpolated the bands from 158 k-points that symmetry leaves distinct, and misses further points near the edges by about 1 meV.", "Each mass is that of one parabolic band with as many electrons and the same conductivity or Seebeck coefficient.", "While one sign of carrier conducts, the coefficient depends on how the relaxation time changes with energy, and not on its length. The second set of values has scattering in proportion to the density of states, which in doped crystals missed measurements by more, nearly always falling short, and sometimes had the wrong sign.", "Doping only moves the Fermi level in the static crystal's bands, which is crude at 10²¹ per cm³. Phonon drag and polarons are left out, and whether the crystal can be so doped or so heated isn't calculated.", "The remaining notes are on the crystal's structure and ground state.", "In our tests on compounds of Rh, Ir, Pd, Pt or Au with oxygen or a halogen, the gap in r²SCAN was typically 30 to 50% narrower than HSE06's, which may itself be too wide."], "caution": "Some of these results are doubtful; see the notes after them.", "structure": {"cell": {"a": 9.511, "b": 9.869, "c": 6.77, "beta": 90.96}, "sites": [["Sr", "4e", 0, 0.5913, 0.25], ["Sr", "8f", 0.1826, 0.075, 0.6258], ["Pt", "4c", 0.25, 0.25, 0], ["Pt", "4e", 0, 0.1804, 0.25], ["O", "8f", 0.054, 0.1737, 0.9585], ["O", "8f", 0.1574, 0.4324, 0.0636], ["O", "8f", 0.2148, 0.1849, 0.28]], "relaxed_in": "r²SCAN", "starting_structure": "a guess, made by putting other elements into another crystal's structure, and relaxing or resizing it with learned potentials"}, "values": {"net_doping_per_cm3": [1e+18, 1e+19, 1e+20, 1e+21], "seebeck_coefficient_microvolt_per_K": {"300 K": [-760, -562, -364, -168], "600 K": [-808, -610, -412, -212], "900 K": [-832, -634, -435, -235]}, "seebeck_coefficient_with_scattering_by_density_of_states_microvolt_per_K": {"300 K": [-732, -534, -337, -152], "600 K": [-804, -606, -408, -212], "900 K": [-841, -643, -444, -247]}, "seebeck_coefficient_by_axis_microvolt_per_K": {"best conducting": {"300 K": [-767, -568, -370, -175], "600 K": [-810, -611, -413, -212], "900 K": [-827, -629, -430, -229]}, "second": {"300 K": [-744, -546, -348, -151], "600 K": [-804, -606, -408, -211], "900 K": [-843, -644, -446, -249]}, "third": {"300 K": [-731, -532, -336, -155], "600 K": [-817, -619, -421, -228], "900 K": [-880, -681, -483, -290]}}, "conductivity_over_relaxation_time_1e18_per_ohm_m_s": {"300 K": [0.0046, 0.046, 0.45, 4.1], "600 K": [0.0033, 0.033, 0.33, 3.1], "900 K": [0.0026, 0.026, 0.26, 2.5]}, "conductivity_over_relaxation_time_by_axis_1e18_per_ohm_m_s": {"best conducting": {"300 K": [0.0098, 0.098, 0.97, 9.1], "600 K": [0.0074, 0.074, 0.73, 6.9], "900 K": [0.0058, 0.058, 0.57, 5.4]}, "second": {"300 K": [0.0036, 0.036, 0.36, 3.1], "600 K": [0.0024, 0.024, 0.24, 2.2], "900 K": [0.0019, 0.019, 0.19, 1.8]}, "third": {"300 K": [0.00031, 0.0031, 0.03, 0.24], "600 K": [0.0002, 0.002, 0.02, 0.19], "900 K": [0.00018, 0.0018, 0.018, 0.18]}}, "fermi_level_above_the_conduction_band_bottom_eV": {"300 K": [-0.18, -0.12, -0.06, 0.01], "600 K": [-0.4, -0.28, -0.16, -0.03], "900 K": [-0.63, -0.46, -0.28, -0.09]}, "conductivity_mass_in_electron_masses": {"300 K": [6.2, 6.2, 6.2, 6.8], "600 K": [8.5, 8.5, 8.5, 9.1], "900 K": [11, 11, 11, 11]}, "seebeck_mass_in_electron_masses": {"300 K": [7.9, 7.9, 7.8, 7.2], "600 K": [5.7, 5.7, 5.7, 5.3], "900 K": [4.6, 4.6, 4.6, 4.3]}, "highest_power_factor_over_relaxation_time_1e10_W_per_m_K2_s": {"300 K": 12, "600 K": 14, "900 K": 14}, "doping_at_that_power_factor_per_cm3": {"300 K": 8e+20, "600 K": 1e+21, "900 K": 1e+21}, "seebeck_coefficient_at_that_power_factor_microvolt_per_K": {"300 K": -184, "600 K": -212, "900 K": -235}, "gap_of_these_bands_eV": 2.21}, "ground_state": {"method": "r²SCAN", "program": "dft", "energy_above_hull_meV_per_atom": 0, "magnetic_order": "none"}, "notes_on_the_results": {"notes": ["The electrons are so heavy that they may hop rather than move in bands, which the calculation assumes.", "The bands have a gap of 2.21 eV, against a gap of 2.24 eV without spin–orbit coupling.", "Within 0.3 eV of their bottom, the conduction bands have minima at a point near k = (0.68, 0.02, −0.1) (2 valleys), at the zone-boundary point k = (0.5, 0.5, 0) (one valley, 0.05 eV higher) and at a point near k = (0, 0.43, 0) (2 valleys, 0.17 eV higher). Here k is in the reciprocal axes of the conventional cell. Valleys with a barrier of under 15 meV between them count as one.", "The values without an axis are for grains of all orientations side by side. In so low a symmetry the axes are the conductivity's principal ones, which are found anew at each doping and temperature. It can conduct under 5% as well along the third as it does at best, so the coefficient there is of little use.", "The highest power factor is sought among the dopings of 10¹⁷ to 10²¹ per cm³ that give the coefficient the carriers' own sign, and leave the Fermi level within 0.5 eV of the gap. At 600 and 900 K it is still rising at one of those limits."]}, "run_times": {"this_property": ["r²SCAN+SOC single point with band energies, 2 runs (22 atoms, 32 k-points): 21 s (bands at 44 k-points) and 3.9 min (bands at 150 k-points) on 16 vCPUs.", "BoltzTraP2, band interpolation and Boltzmann transport (22 atoms, 15 bands, 158 irreducible k-points): 4 s on 4 vCPUs (AMD EPYC).", "BoltzTraP2, band interpolation and search for valleys (22 atoms, 15 bands, 158 irreducible k-points): 3 s on 4 vCPUs (AMD EPYC).", "Together these used 68 vCPU-minutes."]}}